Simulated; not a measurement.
{"formula": "CsFePdF6", "space_group": "P312", "property": "effective masses", "method": {"name": "r²SCAN+U without spin–orbit coupling or phonons, as the bare bands' conductivity masses, averaged over each edge's carriers at 300 K", "program": "The DFT code and BoltzTraP2 26.3.1"}, "notes": ["A carrier's mass is the harmonic mean over directions.", "The distance to the next band is the least at one k-point, among the states within 0.1 eV of the edge.", "A density-of-states mass is that of one band with both spins which would hold as many carriers.", "The moments are held in their order, which a real crystal may have lost at 300 K. Another order, even of nearly the same energy, can halve or double a heavy mass.", "Values are capped at 50 mₑ. A heavier mass is only rough, and the interpolation's noise can make it far too light.", "These masses can depend strongly on the U, and with the same U two codes differed by a quarter in one of our tests. Real carriers in such a crystal may hop as small polarons, which are left out.", "Coordinates of k are in the reciprocal axes of the conventional cell.", "The remaining notes are on the crystal's structure and ground state.", "r²SCAN+U can choose the wrong magnetic order, or give one to a crystal that really has none."], "caution": "Some of these results are doubtful; see the notes after them.", "values": {"electron_mass_mₑ": 22, "electron_masses_by_direction_mₑ": {"in the ab plane": 15, "along c": "over 50"}, "electron_density_of_states_mass_mₑ": 15, "effective_density_of_conduction_states_at_300_K_per_cm3": 1.5e+21, "conduction_bottom_at": "near k = (0.65, −0.32, 0.04)", "distance_to_the_next_conduction_band_of_its_spin_eV": 0.04, "distance_to_the_conduction_bottom_of_the_other_spin_eV": 0.31, "hole_mass_mₑ": 14, "hole_masses_by_direction_mₑ": {"in the ab plane": 10, "along c": "over 50"}, "hole_density_of_states_mass_mₑ": 10, "effective_density_of_valence_states_at_300_K_per_cm3": 8.5e+20, "valence_top_at": "Γ", "distance_to_the_next_valence_band_of_its_spin_eV": 0.0, "distance_to_the_valence_top_of_the_other_spin_eV": 0.26}, "structure": {"cell": {"a": 5.583, "c": 6.417}, "sites": [["Cs", "1a", 0, 0, 0], ["Fe", "1d", "1/3", "2/3", 0.5], ["Pd", "1f", "2/3", "1/3", 0.5], ["F", "6l", 0.0309, 0.393, 0.6705]], "relaxed_in": "r²SCAN+U (U = 2.5 eV on Fe)", "starting_structure": "a calculated one from the Alexandria database"}, "ground_state": {"method": "r²SCAN+U", "program": "dft", "energy_above_hull_meV_per_atom": 43, "magnetic_order": "ferrimagnetic", "kind_of_order_is_decided_in_this_method": false}, "notes_on_the_results": {"notes": ["Electrons, whose edge lies at a point near k = (0.65, −0.32, 0.04): 15.2 mₑ in the ab plane and 280 along c, with a harmonic mean of 22.2. Their density-of-states mass, that of one band with both spins which would hold as many carriers as all their valleys do, is 15.0 mₑ. At the edge's own wavevector, the next band of its spin lies 0.15 eV higher. Among the states within 0.1 eV of the edge, that vertical distance falls to about 0.04 eV. The other spin's edge lies about 0.31 eV higher.", "Holes, whose edge lies at Γ: 10.3 mₑ in the ab plane and 78 along c, with a harmonic mean of 14.5. Their density-of-states mass, that of one band with both spins which would hold as many carriers as all their valleys do, is 10.5 mₑ. Two bands of one spin meet at the edge, to within 5 meV. The other spin's edge lies about 0.26 eV lower.", "The gap of these bands, 2.36 eV, is well under HSE06's, 4.14, but HSE06 can overstate the gaps of such compounds, so either may be the nearer.", "The remaining notes are on the crystal's structure and ground state.", "The crystal lies 43 meV per atom above another structure of this formula, one from our own calculations in space group Imma.", "The magnetic order is undecided, since the lowest states are too close to rank with confidence.", "The crystal has moments on Pd, which has no U, and in our tests on such compounds the gap in r²SCAN+U was typically a third of HSE06's."], "on_the_method": {"known_error": "We have no test on magnets or on bands as narrow as its electrons' and holes', whose masses depend strongly on the functional and the U, and whose real carriers often hop as small polarons."}}, "run_times": {"this_property": ["r²SCAN+U single point with band energies, 4 runs (9 atoms, 294 k-points, spin-polarised): from 22 s (bands at 40 k-points) to 49 s (bands at 320 k-points) on 16 vCPUs (Intel Xeon), summing to 2.4 min.", "r²SCAN+U single point with band energies (9 atoms, 294 k-points, bands at 2 k-points, spin-polarised): 29 s on 4 vCPUs (Intel Xeon).", "BoltzTraP2, band interpolation and Boltzmann transport (9 atoms, 10 bands, 55 irreducible k-points): 6 s on 4 vCPUs (AMD EPYC).", "Together these used 41 vCPU-minutes."]}}